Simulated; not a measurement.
{"material": "A free film of cubic (Fm-3m) HfO2 with (111) faces, 5 layers of cations thick, at its crystal's own lattice, with 4 × (H2O taken up) on each face of the cell", "series": ["A free film of HfO2 with faces that come from the fluorite cube's {111}, 5 layers of cations thick, at its crystal's own lattice, with 4 × (H2O taken up) on each face of the cell. What changes is the phase and its face.", "A free film of cubic (Fm-3m) HfO2 with (111) faces, 5 layers of cations thick, at its crystal's own lattice, with both faces ended alike. What changes is the ending.", "A free film of cubic (Fm-3m) HfO2 with (111) faces, 5 layers of cations thick, at its crystal's own lattice, with n × (H2O taken up) on each face of the cell. What changes is the number n.", "A free film of a compound in the phase cubic (Fm-3m) with (111) faces, 5 layers of cations thick, at its crystal's own lattice, with 4 × (H2O taken up) on each face of the cell. What changes is the compound."], "method": "Plane-wave PAW DFT in VASP 6.6.1, with static nuclei and a 600 eV cutoff, on a neutral periodic film of Hf20O48H16 with 14 Å of vacuum and a dipole correction. It was cut from the crystal's r²SCAN+rVV10 structure (indexed on a cell of 5.040, 5.040 and 5.040 Å at 90.0°, 90.0° and 90.0°), with a face of 7.127 × 7.127 Å at 60.0°. Energies are on a 1×2 k-mesh that is shifted off Γ. Levels are on a 2×2 one with Γ, which can miss a band's edge, and so are HSE06's energies, as differences from r²SCAN+rVV10's. One-shot HSE06 is HSE06's energy and levels on r²SCAN+rVV10's orbitals, without self-consistency. There is no vibrational energy, substrate or electrode. The learned potential PET-MAD, with an electrostatic term of ours, relaxed 895 arrangements of a face on 1 cut of the crystal, with the inside held, and then 91 whole films. It also relaxed 1 start made from the forms that like films take at another thickness or strain, in a smaller cell or in a like compound. This film comes from such a start. With steps from PET-MAD, r²SCAN+rVV10 relaxed 8 structures, and this is the lowest. The others ended +0.32, +0.37, +0.52, +0.54, +0.55, +0.57 and +0.64 eV from it. One that only DFT keeps may have little or no barrier against leaving its phase. No larger cell was searched, and no other phase unless this film or a like one fell into it. Every atom was free, with no symmetry. The other functionals' values are single points on that structure and on its crystal's. By our own marks, a film keeps its phase if at most a twentieth of its middle layers' bonds break, as few are new, and as vectors they lie within 0.11 Å of the crystal's on average. A bond that moves by over 1.2 Å counts as broken.", "known_errors": ["r²SCAN+rVV10's adsorption energies of water, with no vibrations, against 10 heats measured on oxides' powders: 39% off on average (our mark is 25%), and 10 are too large in size; the changes between them are 59% off (mark 50%), and 26 of 33 go the right way. This missed our marks.", "r²SCAN+rVV10's adsorption energies of water and ammonia, with no vibrations, against 6 from thermal desorption off single faces of TiO2 and MgO: 24% off on average (our mark is 25%), and 5 are too large in size; the changes between them are 40% off (mark 50%), and 6 of 6 go the right way. This met our marks.", "r²SCAN+rVV10's surface energies with water, against 7 measured on powders: 62% off on average (our mark is 25%), and 0 are too large in size; the changes between them are 92% off (mark 50%), and 13 of 17 go the right way. This missed our marks.", "The crystals' ionisation energies in HSE06, one-shot or self-consistent, against 9 from photoemission on oxides and GaN: 7% off on average (our mark is 10%), and 3 are too large in size; the changes between them are 71% off (mark 50%), and 24 of 27 go the right way. This missed our marks.", "A search with twice the effort, from another seed, found a lower form, by over 0.02 J/m², in 3 of 34 films with an ending or moved ions that keep their phase. The largest gain was 0.09 J/m², or 8% of their mean surface energy.", "The records give the forms so found, but a film with no such start may have missed as much.", "With hydrogen on the faces, the levels depend on which of several nearly tied arrangements is lowest. In 33 of our first 94 watered films with several forms, those within 0.1 eV of each other differed by over 0.5 eV in the vacuum's step, and by up to 1.9 eV, or 30% of an ionisation energy.", "In PBEsol, Quantum ESPRESSO's energies for each area differ from VASP's by 1.1% on average, in 82 of our bare films.", "On average over the 348 of our bare HfO2 films that had both, one-shot HSE06 differs from self-consistent HSE06 by 0.3% in the energy for each area, +0.05 eV (+0.6%) in the ionisation energy and +0.13 eV (+2.5%) in the gap.", "Another code, our DFT code, with its own PAW files, puts the polar, antipolar and tetragonal crystals' r²SCAN+rVV10 energies over the monoclinic's within 2.1 meV per cation of VASP's, and within 3.5%."], "doubts": ["Some of these results are doubtful; see the notes after them."], "thickness_at_the_crystal's_density_nm": 1.45, "r²SCAN+rVV10_phase": "Of the 64 bonds that its middle has as cut, it has broken 0, and it has made 0 new. As vectors they lie 0.29 Å from the crystal's. The coordination there is 6.5. So it has left its phase, as it was cut. Of the compound's crystals that we calculated, each turned and strained to fit, the nearest to its middle is tetragonal (P4₂/nmc), with the atoms a root-mean-square 0.06 Å off, and the next is cubic P-43m (the rhombohedral R3m phase before any strain), at 0.18 Å.", "energies": {"about": "The film's energy over that of its crystal and the gases, for the area of its two faces, so it's their mean. The cell takes up 8 H2O, as free molecules at 0 K.", "excess_energy_J_per_m2": {"r²SCAN+rVV10": -0.565, "r²SCAN": -0.646, "PBEsol": -0.602, "LDA": -0.859, "one-shot HSE06": -0.496}, "the_compound's_usual_phase": "monoclinic (P2₁/c)", "the_film's_energy_over_that_phase's_crystal_and_the_gases_meV_per_cation": {"r²SCAN+rVV10": 48.0, "r²SCAN": 56.0, "PBEsol": 38.0, "LDA": -69.9, "one-shot HSE06": 102.0}, "its_own_crystal's_part_of_that_meV_per_cation": {"r²SCAN+rVV10": 203.1, "r²SCAN": 233.2, "PBEsol": 203.4, "LDA": 166.0, "one-shot HSE06": 238.1}, "coverage": "9.09 × (H2O taken up) per nm²", "energy_of_the_change_from_the_bare_film_eV": {"for": "each (H2O taken up)", "r²SCAN+rVV10": -1.311, "r²SCAN": -1.191, "PBEsol": -1.129, "LDA": -1.482, "one-shot HSE06": -1.014, "methods_agree_on_the_sign": "yes"}}, "r²SCAN+rVV10_stress": {"about": "The film's stress beyond its crystal's, as the mean of its two faces. It's positive where a face would shrink, and x is along the cell's first axis.", "excess_stress_N_per_m": {"xx": -0.94, "yy": 0.4, "xy": 0.0}}, "levels_eV": {"the_top's_vacuum_over_the_bottom's": {"r²SCAN+rVV10": 0.0, "r²SCAN": 0.0, "PBEsol": 0.0, "LDA": 0.0}, "about_the_edges": "Against the vacuum beside each face. The film's own edges are its last filled and first empty levels, wherever in the film they lie.", "the_film's_own_edges": {"r²SCAN+rVV10": {"top": {"ionisation_energy": 5.88, "electron_affinity": 1.02}, "bottom": {"ionisation_energy": 5.88, "electron_affinity": 1.02}, "gap": 4.86}, "one-shot HSE06": {"top": {"ionisation_energy": 6.6, "electron_affinity": 0.96}, "bottom": {"ionisation_energy": 6.6, "electron_affinity": 0.96}, "gap": 5.64}}}, "r²SCAN+rVV10_structure": {"about": "Coordinations are Hoppe's effective ones, with their weighted bond lengths. An anion's charge is Bader's, with its hydrogens'. A face's anions are those down to 1.2 Å under its outer layer of cations.", "space_group_within_0.05_A": "P2_1/m", "its_cut_leaves_two_like_faces": true, "the_crystal": {"coordination": 8.0, "bond_A": 2.182, "bader_charge_e": 2.7, "anions": ["8 O on 4 cations at 2.18 Å, -1.35 e"]}, "layers_of_cations_from_the_top": {"coordination": [6.1, 6.4, 6.5, 6.4, 6.1], "bond_A": [2.112, 2.129, 2.131, 2.129, 2.112], "bader_charge_e": [2.67, 2.67, 2.67, 2.67, 2.67]}, "spacings_between_them_A": [3.043, 3.01, 3.01, 3.043], "their_changes_from_the_crystal's_percent": [4.6, 3.5, 3.5, 4.6], "each_face's_anions_and_any_foreign_ones_inside": {"top": ["2 O on 3 cations at 2.06 Å, -1.28 e", "4 O on 4 cations at 2.24 Å, -1.33 e", "2 OH on 1 cation at 2.10 Å, -0.70 e", "2 OH on 3 cations at 2.33 Å, -0.71 e", "2 OH2 on 1 cation at 2.48 Å, -0.02 e"], "bottom": ["2 O on 3 cations at 2.06 Å, -1.28 e", "4 O on 4 cations at 2.24 Å, -1.33 e", "2 OH on 1 cation at 2.10 Å, -0.70 e", "2 OH on 3 cations at 2.33 Å, -0.71 e", "2 OH2 on 1 cation at 2.48 Å, -0.02 e"]}, "cell_A": [[7.127, 0.0, 0.0], [3.564, 6.172, 0.0], [0.0, 0.0, 31.8]], "fractional_positions": {"H": "0.4615 0.0769 0.7803; 0.9615 0.0769 0.7803; 0.4854 0.7403 0.7655; 0.9854 0.7403 0.7655; 0.7738 0.7405 0.7654; 0.2738 0.7405 0.7654; 0.6065 0.2868 0.7514; 0.1065 0.2868 0.7514; 0.7266 0.5462 0.2486; 0.2266 0.5462 0.2486; 0.3478 0.0926 0.2345; 0.0593 0.0926 0.2345; 0.8478 0.0926 0.2345; 0.5592 0.0926 0.2345; 0.3716 0.7561 0.2197; 0.8717 0.7561 0.2197", "O": "0.4303 0.6389 0.7623; 0.9304 0.6389 0.7623; 0.5169 0.9659 0.7592; 0.0169 0.9659 0.7592; 0.6227 0.2543 0.7218; 0.1227 0.2543 0.7218; 0.6584 0.6828 0.7006; 0.1584 0.6828 0.7006; 0.7895 0.9206 0.6717; 0.2896 0.9206 0.6717; 0.8390 0.3217 0.6620; 0.3390 0.3217 0.6620; 0.9689 0.5619 0.6231; 0.4689 0.5619 0.6231; 0.0059 0.9878 0.6117; 0.5059 0.9879 0.6117; 0.1405 0.2187 0.5764; 0.6405 0.2187 0.5764; 0.1790 0.6417 0.5662; 0.6790 0.6417 0.5662; 0.3124 0.8748 0.5283; 0.8124 0.8748 0.5283; 0.3491 0.3015 0.5182; 0.8491 0.3015 0.5182; 0.4841 0.5315 0.4818; 0.9841 0.5315 0.4818; 0.0208 0.9581 0.4717; 0.5208 0.9581 0.4717; 0.6542 0.1912 0.4338; 0.1542 0.1912 0.4338; 0.6927 0.6143 0.4236; 0.1927 0.6143 0.4236; 0.8273 0.8451 0.3883; 0.3273 0.8451 0.3883; 0.3643 0.2711 0.3769; 0.8643 0.2711 0.3769; 0.9941 0.5113 0.3380; 0.4942 0.5113 0.3380; 0.5436 0.9124 0.3283; 0.0436 0.9124 0.3283; 0.1747 0.1502 0.2994; 0.6747 0.1502 0.2994; 0.7105 0.5787 0.2782; 0.2105 0.5787 0.2782; 0.3163 0.8671 0.2408; 0.8163 0.8670 0.2408; 0.4027 0.1941 0.2377; 0.9027 0.1941 0.2377", "Hf": "0.4850 0.0297 0.6944; 0.9850 0.0297 0.6944; 0.9743 0.5510 0.6863; 0.4743 0.5510 0.6863; 0.8275 0.3447 0.5972; 0.3275 0.3447 0.5972; 0.3202 0.8592 0.5922; 0.8203 0.8592 0.5922; 0.1697 0.6603 0.5021; 0.6697 0.6603 0.5021; 0.6636 0.1726 0.4979; 0.1636 0.1726 0.4979; 0.0130 0.9737 0.4078; 0.5130 0.9737 0.4078; 0.5058 0.4882 0.4028; 0.0058 0.4882 0.4028; 0.3588 0.2820 0.3137; 0.8588 0.2820 0.3137; 0.3482 0.8032 0.3056; 0.8482 0.8032 0.3056"}}, "notes_on_the_results": {"doubts": ["This film has left the phase that it was cut from, so its values are those of the lowest form that was found, and its energy for each area isn't that phase's surface energy. ", "The bare film keeps this phase only while its symmetry is held, and the ending's energy counts from that held film."]}, "run_times": ["a crystal's r²SCAN+rVV10 relaxation in VASP, with steps from PET-MAD, 6 runs (12 atoms): 264 to 519 s each on 8 vCPUs (AMD EPYC).", "a search of the faces with the learned potential PET-MAD, 5 runs (60 to 84 atoms): 264 to 1,685 s each on 16 vCPUs (AMD EPYC, Intel Xeon).", "a film's r²SCAN+rVV10 relaxation in VASP, with steps from PET-MAD, 17 runs (60 to 84 atoms): 724 to 2,419 s each on 16 vCPUs (AMD EPYC, Intel Xeon).", "relaxations with the learned potential PET-MAD, 3 runs (60 to 84 atoms): 100 to 118 s each on 8 vCPUs (AMD EPYC).", "a film's single points in VASP, in r²SCAN+rVV10, r²SCAN, PBEsol and the LDA, with Bader's charges by critic2, 2 runs (60 to 84 atoms): 776 to 1,240 s each on 16 vCPUs (AMD EPYC, Intel Xeon).", "a film's one-shot HSE06 single point in VASP, after one in r²SCAN+rVV10 (84 atoms): 1,187 s on 32 vCPUs (AMD EPYC).", "a crystal's single points in VASP, in r²SCAN+rVV10, r²SCAN, PBEsol and the LDA, with Bader's charges by critic2, 2 runs (12 atoms): 202 to 262 s each on 8 vCPUs (AMD EPYC).", "a crystal's one-shot HSE06 single point in VASP, after one in r²SCAN+rVV10, 3 runs (12 atoms): 135 to 287 s each on 8 vCPUs (AMD EPYC).", "a crystal's r²SCAN+rVV10 relaxation in VASP, with steps from PET-MAD, 3 runs (12 to 24 atoms): 415 to 482 s each on 16 vCPUs (AMD EPYC).", "a crystal's single points in VASP, in r²SCAN+rVV10, r²SCAN, PBEsol and the LDA, with Bader's charges by critic2 (12 atoms): 176 s on 16 vCPUs (AMD EPYC).", "a film's one-shot HSE06 single point in VASP, after one in r²SCAN+rVV10 (60 atoms): 1,085 s on 16 vCPUs (AMD EPYC).", "a molecule's r²SCAN+rVV10 relaxation in VASP, and its single points in the other functionals (3 atoms): 457 s on 16 vCPUs (AMD EPYC)."]}